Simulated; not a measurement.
{"formula": "GaH2(BH4)", "space_group": "C2/c", "property": "band gap", "method": {"name": "HSE06, without phonons or spin–orbit coupling, but for the values that name the coupling", "program": "dft"}, "notes": ["HSE06's band edges were sought on its k-mesh, at points where the ground state's bands lie at or near their edges, and where its own levels pointed to a narrower gap. So a place that symmetry doesn't fix is usually taken from those bands, and is only rough.", "Coordinates of k are in the reciprocal axes of the conventional cell."], "values": {"band_gap_eV": 6.15, "gap_type": "indirect", "valence_top_at": "near k = (0.15, 0, 0.4)", "conduction_bottom_at": "Γ", "least_direct_gap_eV": 6.35, "least_direct_gap_at": "Γ", "band_gap_with_spin_orbit_eV": 6.15}, "structure": {"cell": {"a": 13.417, "b": 8.726, "c": 9.787, "beta": 125.21}, "sites": [["Ga", "4e", 0, 0.189, 0.25], ["Ga", "8f", 0.1909, 0.384, 0.7859], ["B", "4e", 0, 0.6695, 0.25], ["B", "8f", 0.1524, 0.0667, 0.513], ["H", "8f", 0.0141, 0.2524, 0.6602], ["H", "8f", 0.0762, 0.0121, 0.3715], ["H", "8f", 0.0806, 0.2523, 0.1992], ["H", "8f", 0.0838, 0.4204, 0.8467], ["H", "8f", 0.1273, 0.0136, 0.6034], ["H", "8f", 0.1418, 0.477, 0.6268], ["H", "8f", 0.1596, 0.2048, 0.5223], ["H", "8f", 0.2401, 0.2636, 0.1288], ["H", "8f", 0.2494, 0.0243, 0.536]], "relaxed_in": "r²SCAN+rVV10", "starting_structure": "a calculated one from the Materials Project"}, "ground_state": {"method": "r²SCAN+rVV10", "program": "dft", "energy_above_hull_meV_per_atom": 63, "band_gap_eV": 5.3, "magnetic_order": "none"}, "notes_on_the_results": {"notes": ["Spin–orbit coupling doesn't change the gap in r²SCAN on this structure, and so is taken not to change HSE06's."], "on_the_method": {"known_error": "In our tests on 19 crystals other than halides to which it gave over 6 eV, HSE06 missed the measured gap, mostly an edge of absorption, by 0.65 eV on average, and was usually too narrow."}}, "run_times": {"this_property": ["HSE06 single point with band energies (48 atoms, 16 k-points, bands at 6 k-points): 36 s on 16 vCPUs (AMD EPYC).", "r²SCAN single point, 2 runs (48 atoms): 6 s (24 k-points) and 8 s (84 k-points) on 16 vCPUs (AMD EPYC).", "r²SCAN single point with band energies, 3 runs (48 atoms, 24 k-points): from 7 s (bands at 36 k-points) to 10 s (bands at 73 k-points) on 16 vCPUs (AMD EPYC), summing to 25 s.", "r²SCAN+SOC single point with band energies (48 atoms, 24 k-points, with a search for the band edges over many further k-points): 20 s on 16 vCPUs (AMD EPYC).", "Together these used 25 vCPU-minutes.", "Of these, the runs added for a study of the band edges with spin–orbit coupling (methods run: r²SCAN, r²SCAN+SOC) used 16 vCPU-minutes.", "A calculation may also rest on runs that weren't added for it."]}}